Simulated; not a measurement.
{"formula": "C4H8ClLiO2", "space_group": "P2_12_12_1", "property": "band gap under pressure", "method": {"name": "r²SCAN+rVV10, from cells of slightly less and more volume with the shape and atoms relaxed, at 0 K", "program": "dft", "known_error": "In our tests of r²SCAN on nine mostly stiff crystals without moments, the gap's dE/d ln V was on average 1.0 eV from the measured one and its dE/dP 7 meV per GPa, though a soft crystal's error per GPa can be many times that."}, "notes": ["The remaining notes are on the crystal's structure and ground state.", "The gap in r²SCAN+rVV10 is typically 20 to 30% too narrow, by our tests."], "caution": "Some of these results are doubtful; see the notes after them.", "structure": {"cell": {"a": 7.114, "b": 7.437, "c": 11.359}, "sites": [["Li", "4a", 0.1393, 0.1226, 0.0366], ["H", "4a", -0.0037, 0.0333, 0.4706], ["H", "4a", 0.0391, 0.3333, 0.6042], ["H", "4a", 0.033, 0.8536, 0.6781], ["H", "4a", 0.0441, 0.2429, 0.4002], ["H", "4a", 0.0775, 0.5253, 0.2468], ["H", "4a", 0.0791, 0.0583, 0.7555], ["H", "4a", 0.0978, 0.8663, 0.2964], ["H", "4a", 0.1465, 0.6819, 0.8555], ["C", "4a", 0.0647, 0.0097, 0.2878], ["C", "4a", 0.0844, 0.1008, 0.4059], ["C", "4a", 0.1043, 0.8233, 0.8623], ["C", "4a", 0.1209, 0.9172, 0.7451], ["O", "4a", 0.1894, 0.0897, 0.2033], ["O", "4a", 0.2245, 0.9092, 0.9466], ["Cl", "4a", 0.1827, 0.6298, 0.4813]], "relaxed_in": "r²SCAN+rVV10", "starting_structure": "a measured one from the Crystallography Open Database"}, "values": {"gap_slope_with_pressure_meV_per_GPa": 75.1, "gap_slope_with_log_volume_eV": -1.0, "least_direct_gap_slope_with_log_volume_eV": -0.82, "hydrostatic_bulk_modulus_GPa": 13.3}, "ground_state": {"method": "r²SCAN+rVV10", "program": "dft", "energy_above_hull_meV_per_atom": 194, "band_gap_eV": 5.93, "magnetic_order": "none"}, "notes_on_the_results": {"notes": ["With 2% less and more volume (steps of 0.02 in ln V), and the shape and atoms relaxed, the pressure changes by +0.29 and −0.24 GPa, which is a bulk modulus of 13.3 GPa. Each 1% of volume changes a by 0.32%, b by 0.58% and c by 0.10%.", "The r²SCAN+rVV10 gap changes by +19 meV when squeezed and by −21 meV when stretched, so dE/d ln V is −1.00 eV and dE/dP is 75.1 meV per GPa.", "The least direct gap changes by +15 meV when squeezed and by −18 meV when stretched, so its dE/d ln V is −0.82 eV and its dE/dP is 62.0 meV per GPa.", "A slope of under 1 eV in the volume is within the method's error, so even its sign is unsure."]}, "run_times": {"this_property": ["r²SCAN+rVV10 relaxation in a fixed cell, 6 runs (64 atoms, 72 k-points): from 33 s (5 steps) to 80 s (7 steps) on 16 vCPUs (AMD EPYC), summing to 5.8 min.", "r²SCAN+rVV10 single point with band energies, 3 runs (64 atoms, 18 k-points, bands at 36 k-points): 16 to 29 s each on 16 vCPUs (AMD EPYC), summing to 73 s.", "Together these used 1.9 vCPU-hours."]}}